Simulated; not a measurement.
{"material": "amorphous SiO₂/largely crystalline HfO₂ with an oxide layer of 50% Pm and 50% Zr, at 3.6×10¹⁴ cations/cm²", "family": "thinner and thicker dipole layers between amorphous silica and largely crystalline hafnia", "design": {"dopant": "Pm", "codopant": "Zr", "share": 50, "cations": 4}, "added_cations_1e14_per_cm2": {"Pm": 1.81, "Zr": 1.81}, "method": "Learned potentials made this structure. NEP89 quenched the two films, and PET-MAD relaxed them, and then, with every mass set to 25 u, melted the middle of the stack at 5000 K, held it at 3200 K for 4.5 ps, cooled it to 1400 K in 9 ps and then to 100 K, and relaxed it. r²SCAN in our DFT code at 500 eV (PAW, Γ point, dipole correction) then relaxed it for up to 12 steps, towards 0.12 eV/Å. Atoms tagged 0 stayed where the potentials put them, and those tagged 2 moved as one body. The undoped stacks' and crystalline oxides' values were calculated beforehand in our DFT code, with the same PAW files. A threshold shift is the vacuum step of a blank, which is the same stack with a layer of HfO₂, less this stack's. The learned potential is poor for open 4f shells, so it melted La in place of Pm, and only the DFT relaxation tells the two apart. There Pm is trivalent, with its 4f electrons held in the core, so their levels are left out of the gap. The blank's layer has as many cations as this one. What HSE06 adds to the blank is taken from a blank with eight. No cell was tested for whether bonds still join the silica to the hafnia.", "check_against_measurements": "At this dose the method failed its check. With La, Al and Y, mean shifts from the blank were 0.165 V off, where predicting no shift gives 0.166, though the three came out in the measured order. From the stack with no layer, which wasn't the check's zero, they were 0.05 V off. The measured values were interpolated or scaled from other doses, and the other elements and quantities are unchecked at this one. No measured shift was compared for Pm. No measured shift was compared for Zr.", "limits": "There is no silicon channel, gate metal or fixed charge, and the layer was put at the interface by hand. The potentials have no explicit long-range electrostatics. PET-MAD's energies favour large dipoles more than r²SCAN's do, so it probably exaggerates differences between layers. The slab's free faces can set its gap. The melt's height is fixed by an assumed volume for each oxide, which the added thickness mostly repeats.", "note": "This is one small glass. Its step scatters from glass to glass by 0.6 to 1.2 V, depending on the layer, so only the mean of many is a prediction. A state's shares are as our DFT code divides it among the atoms, and another division would give other shares.", "caution": "Some of these results are doubtful; see the notes after them.", "zero_of_the_shifts": "The blank only adds HfO₂ to HfO₂, which should shift nothing, yet its vacuum step lies 0.21 ± 0.05 V from that of the stack with no layer, for an unknown cause. So the zero of these shifts is unsure by about that much, and those from the blank were mostly more negative than the measured ones.", "threshold_shift_of_all_cells_V": {"mean": -0.258, "standard_error": 0.069, "cells": 127, "mean_from_the_stack_with_no_layer": -0.045}, "r2SCAN": {"vacuum_step_hafnia_less_silica_eV": -1.414, "slab_gap_eV": 3.663, "highest_filled_state_shares": {"Si": 0.0, "O": 0.95, "Hf": 0.04, "Zr": 0.01, "Pm": 0.01}, "lowest_empty_state_shares": {"Si": 0.0, "O": 0.37, "Hf": 0.63, "Zr": 0.0, "Pm": 0.0}, "threshold_shift_V": -0.525, "largest_force_left_eV_per_angstrom": 0.102, "dopants": {"Pm": {"effective_coordination_number": 5.57, "oxygen_bond_angstrom": 2.387, "share_of_its_oxygens_on_Si": 0.45, "share_of_its_oxygens_on_Hf": 0.64}, "Zr": {"effective_coordination_number": 4.41, "oxygen_bond_angstrom": 2.052, "share_of_its_oxygens_on_Si": 0.44, "share_of_its_oxygens_on_Hf": 0.67}}, "Si_O_Si_bridges": 42, "oxygens_on_one_Si": 12, "O_O_bonds": 0}, "structure_from_the_learned_potentials": {"cell_angstrom": [10.5, 10.5, 28.0], "elements": "Si O O Si O O O O O O O O O O Si O O O O Si O Si O Si O O O Si O O Si O Si Si O O O O O Si O O Si Si Si Si Si O O O O O O Si Si O O O Si Si Si Si O O O O O O Si Si O O O O O Hf O O Hf Hf O O O Hf Hf O Hf O Hf O O Hf O O O O O O O O O O Hf Hf O Hf O Hf Hf Hf O O Hf O O O O O O O O Hf O O O O O O Hf O O Hf O Hf Hf O Hf O Hf Hf Hf O O O O O Zr O Zr O Pm O O O Pm", "tags": "01100000110010110111111101010010011001101110101111100110110000110000011012222112121222122211122222122121112111112111221112112121122211112221212211111111111", "positions_angstrom": [[5.218, 5.362, 8.017], [3.256, 7.021, 10.991], [8.495, 3.672, 9.235], [4.324, 3.213, 6.128], [1.137, 1.319, 5.943], [6.629, 0.207, 6.146], [0.399, 10.289, 8.098], [4.559, 6.758, 7.458], [2.389, 2.651, 10.388], [9.674, 4.345, 13.067], [2.836, 3.386, 5.486], [2.194, 7.564, 6.674], [0.931, 8.239, 9.979], [7.838, 1.337, 8.263], [1.168, 2.862, 9.347], [9.098, 6.08, 10.201], [4.456, 1.588, 6.256], [9.279, 9.702, 9.855], [5.683, 5.848, 11.722], [2.422, 0.237, 15.523], [4.987, 5.514, 9.573], [4.66, 9.546, 9.414], [4.379, 10.461, 10.686], [4.874, 8.901, 14.653], [0.028, 6.51, 5.525], [10.186, 0.361, 12.006], [10.154, 7.907, 7.679], [1.861, 7.889, 11.303], [5.563, 3.87, 5.252], [4.366, 4.037, 7.55], [0.429, 3.558, 13.783], [4.326, 9.26, 6.305], [7.028, 4.199, 5.953], [9.512, 4.925, 9.173], [2.396, 9.301, 11.92], [3.38, 8.829, 8.67], [7.637, 2.713, 6.162], [5.443, 8.177, 10.031], [3.234, 1.268, 12.547], [1.472, 2.885, 6.222], [4.236, 3.654, 11.876], [8.919, 8.805, 13.78], [4.819, 6.766, 10.634], [0.607, 7.782, 6.355], [2.901, 2.736, 11.92], [0.201, 0.11, 6.476], [9.592, 0.681, 10.556], [6.8, 3.759, 12.549], [0.754, 4.298, 15.187], [3.73, 9.743, 15.466], [4.737, 9.557, 13.142], [1.792, 2.91, 7.814], [9.182, 0.542, 6.165], [5.72, 4.121, 11.41], [7.585, 2.411, 9.549], [9.522, 5.233, 7.575], [6.196, 3.147, 10.112], [0.081, 1.697, 9.733], [10.381, 8.952, 8.911], [7.81, 1.194, 6.661], [5.103, 0.162, 6.698], [3.623, 8.076, 7.244], [0.479, 4.31, 9.59], [8.181, 1.496, 10.763], [5.194, 0.178, 8.306], [0.514, 9.245, 5.641], [6.644, 5.122, 7.248], [0.252, 3.848, 5.749], [9.777, 5.136, 5.988], [3.676, 10.261, 12.134], [1.76, 3.432, 12.864], [8.309, 4.967, 5.266], [0.17, 4.656, 19.05], [5.451, 8.503, 20.924], [5.452, 5.784, 20.739], [1.954, 7.039, 22.321], [1.953, 5.785, 20.739], [3.977, 4.643, 15.362], [9.104, 6.084, 18.659], [5.449, 1.783, 22.313], [10.325, 7.507, 15.565], [3.699, 0.49, 22.677], [2.924, 1.778, 15.672], [7.2, 9.621, 21.21], [0.201, 4.376, 21.227], [1.948, 3.258, 20.931], [5.431, 0.344, 18.701], [7.198, 2.93, 22.747], [8.948, 1.783, 22.315], [8.951, 3.262, 20.934], [6.324, 9.01, 15.36], [3.462, 3.302, 16.945], [6.912, 1.535, 17.923], [7.2, 8.185, 22.743], [1.944, 0.535, 20.726], [8.955, 5.79, 20.745], [8.948, 0.536, 20.726], [1.953, 8.505, 20.923], [8.649, 7.655, 17.545], [0.198, 2.93, 22.748], [5.449, 0.532, 20.725], [5.416, 3.834, 17.426], [3.701, 4.373, 21.22], [2.143, 0.66, 18.635], [9.285, 2.294, 17.628], [5.3, 5.59, 18.613], [3.702, 8.187, 22.742], [2.19, 6.238, 18.645], [7.43, 3.437, 17.366], [0.25, 3.741, 17.212], [9.007, 4.834, 17.076], [3.615, 4.502, 19.087], [5.452, 7.037, 22.322], [1.693, 10.218, 16.941], [3.983, 7.024, 18.727], [7.186, 9.8, 19.067], [7.198, 0.489, 22.682], [3.704, 5.742, 22.694], [4.48, 7.29, 14.601], [1.602, 2.439, 17.929], [3.999, 1.647, 18.177], [3.702, 9.622, 21.206], [2.036, 7.522, 16.995], [2.047, 4.889, 17.133], [7.202, 5.742, 22.7], [9.204, 9.978, 16.54], [8.952, 8.508, 20.932], [0.145, 10.112, 18.962], [8.788, 0.397, 18.267], [5.451, 3.257, 20.928], [0.209, 5.743, 22.703], [1.948, 1.783, 22.314], [7.291, 4.778, 19.052], [8.142, 8.07, 15.508], [9.797, 0.109, 13.901], [0.326, 7.223, 18.838], [0.203, 9.624, 21.208], [0.196, 0.488, 22.683], [8.954, 7.04, 22.328], [0.27, 8.511, 17.216], [7.2, 4.376, 21.225], [3.702, 9.836, 19.114], [3.699, 2.931, 22.743], [0.206, 8.186, 22.741], [10.154, 2.213, 14.248], [7.536, 6.496, 14.417], [8.096, 2.929, 13.78], [1.014, 7.092, 12.428], [5.751, 5.63, 15.152], [7.967, 1.038, 13.947], [2.072, 6.407, 15.036], [1.248, 10.399, 14.48], [7.152, 3.718, 15.387], [6.141, 6.325, 16.89], [9.179, 6.656, 12.412]]}, "structure_after_r2SCAN": {"cell_angstrom": [10.5, 10.5, 28.0], "elements": "Si O O Si O O O O O O O O O O Si O O O O Si O Si O Si O O O Si O O Si O Si Si O O O O O Si O O Si Si Si Si Si O O O O O O Si Si O O O Si Si Si Si O O O O O O Si Si O O O O O Hf O O Hf Hf O O O Hf Hf O Hf O Hf O O Hf O O O O O O O O O O Hf Hf O Hf O Hf Hf Hf O O Hf O O O O O O O O Hf O O O O O O Hf O O Hf O Hf Hf O Hf O Hf Hf Hf O O O O O Zr O Zr O Pm O O O Pm", "tags": "01100000110010110111111101010010011001101110101111100110110000110000011012222112121222122211122222122121112111112111221112112121122211112221212211111111111", "positions_angstrom": [[5.218, 5.362, 8.017], [3.217, 6.997, 10.745], [8.436, 3.748, 9.284], [4.324, 3.213, 6.128], [1.137, 1.319, 5.943], [6.629, 0.207, 6.146], [0.399, 10.289, 8.098], [4.559, 6.758, 7.458], [2.33, 2.45, 10.271], [9.685, 4.385, 12.642], [2.836, 3.386, 5.486], [2.194, 7.564, 6.674], [0.912, 8.267, 9.995], [7.838, 1.337, 8.263], [1.109, 2.84, 9.3], [9.145, 6.18, 10.116], [4.456, 1.588, 6.256], [9.253, 9.721, 9.822], [5.466, 5.971, 11.86], [2.562, 0.443, 15.118], [5.222, 5.501, 9.644], [4.656, 9.571, 9.381], [4.352, 10.584, 10.551], [5.0, 9.031, 14.377], [0.028, 6.51, 5.525], [10.236, 0.507, 11.9], [10.154, 7.907, 7.679], [1.932, 7.919, 11.229], [5.563, 3.87, 5.252], [4.366, 4.037, 7.55], [0.414, 3.682, 13.464], [4.326, 9.26, 6.305], [7.028, 4.199, 5.953], [9.515, 4.948, 9.174], [2.54, 9.285, 11.852], [3.38, 8.829, 8.67], [7.637, 2.713, 6.162], [5.449, 8.226, 10.028], [3.324, 1.319, 12.482], [1.472, 2.885, 6.222], [4.156, 3.718, 11.575], [8.992, 8.899, 13.483], [4.815, 6.85, 10.662], [0.607, 7.782, 6.355], [2.905, 2.712, 11.747], [0.201, 0.11, 6.476], [9.552, 0.726, 10.491], [6.749, 3.93, 12.177], [0.802, 4.598, 14.729], [3.894, 9.98, 15.11], [4.96, 9.659, 12.861], [1.792, 2.91, 7.814], [9.182, 0.542, 6.165], [5.611, 4.206, 11.074], [7.551, 2.441, 9.493], [9.522, 5.233, 7.575], [6.089, 3.09, 9.872], [-0.062, 1.746, 9.57], [10.381, 8.952, 8.911], [7.81, 1.194, 6.661], [5.103, 0.162, 6.698], [3.623, 8.076, 7.244], [0.476, 4.309, 9.583], [8.142, 1.569, 10.757], [5.194, 0.178, 8.306], [0.514, 9.245, 5.641], [6.644, 5.122, 7.248], [0.252, 3.848, 5.749], [9.777, 5.136, 5.988], [3.763, 10.333, 12.017], [1.753, 3.44, 12.609], [8.309, 4.967, 5.266], [0.354, 4.913, 18.532], [5.641, 8.8, 20.391], [5.642, 6.081, 20.207], [2.144, 7.336, 21.788], [2.143, 6.082, 20.207], [4.117, 4.773, 14.83], [9.281, 6.321, 18.149], [5.639, 2.08, 21.78], [10.388, 7.585, 15.21], [3.889, 0.787, 22.145], [3.043, 1.987, 15.265], [7.39, 9.918, 20.677], [0.391, 4.673, 20.694], [2.138, 3.556, 20.398], [5.614, 0.584, 18.148], [7.387, 3.228, 22.214], [9.138, 2.08, 21.783], [9.14, 3.559, 20.402], [6.437, 9.107, 15.101], [3.623, 3.541, 16.485], [7.084, 1.767, 17.349], [7.39, 8.482, 22.211], [2.134, 0.832, 20.194], [9.145, 6.087, 20.213], [9.137, 0.834, 20.194], [2.143, 8.802, 20.39], [8.72, 7.936, 17.176], [0.388, 3.227, 22.216], [5.639, 0.83, 20.193], [5.572, 4.043, 16.969], [3.89, 4.67, 20.687], [2.339, 0.945, 18.148], [9.44, 2.558, 17.193], [5.518, 5.865, 18.018], [3.892, 8.484, 22.209], [2.399, 6.513, 18.106], [7.568, 3.688, 16.814], [0.385, 3.97, 16.723], [9.153, 5.084, 16.556], [3.802, 4.813, 18.554], [5.641, 7.334, 21.79], [1.862, 10.434, 16.538], [4.209, 7.295, 18.098], [7.373, 10.083, 18.563], [7.387, 0.786, 22.15], [3.894, 6.039, 22.162], [4.526, 7.454, 14.247], [1.77, 2.717, 17.463], [4.175, 1.921, 17.735], [3.892, 9.919, 20.673], [2.207, 7.783, 16.458], [2.214, 5.145, 16.614], [7.392, 6.039, 22.167], [9.44, 10.245, 16.029], [9.142, 8.805, 20.399], [0.3, 10.358, 18.482], [8.97, 0.664, 17.778], [5.641, 3.555, 20.395], [0.399, 6.04, 22.17], [2.137, 2.08, 21.781], [7.472, 5.058, 18.53], [8.185, 8.046, 15.162], [9.811, 0.203, 13.825], [0.511, 7.468, 18.323], [0.392, 9.921, 20.675], [0.386, 0.786, 22.15], [9.144, 7.337, 21.795], [0.451, 8.738, 16.724], [7.39, 4.673, 20.692], [3.893, 10.096, 18.596], [3.888, 3.228, 22.211], [0.396, 8.483, 22.209], [10.155, 2.395, 14.095], [7.69, 6.59, 13.86], [8.119, 2.962, 13.269], [1.181, 7.094, 12.398], [5.842, 5.732, 14.402], [7.992, 1.12, 13.705], [2.213, 6.533, 14.621], [1.354, 10.542, 14.144], [7.258, 3.864, 14.85], [6.39, 6.399, 16.192], [9.376, 6.769, 12.264]]}, "notes_on_the_results": {"known_limit": "Where our DFT code holds a lanthanide's 4f shell in the core, it uses pslibrary's PAW files with an added f projector. That projector was set by agreement with VASP, so a repeat in VASP isn't wholly independent. "}, "run_times": ["melt and quench of 2 cells with the learned potential PET-MAD, 64 runs (155 atoms): 2,363 to 4,359 s each on 4 vCPUs (AMD EPYC, Intel Xeon).", "r²SCAN relaxation in our DFT code, 127 runs (155 atoms): 109 to 729 s each on 16 vCPUs (AMD EPYC, Intel Xeon).", "HSE06 single point in our DFT code, 4 runs (155 atoms): 402 to 594 s each on 16 vCPUs (AMD EPYC)."]}